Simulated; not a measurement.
{"formula": "K2NiVS4", "space_group": "Fddd", "property": "electric field gradients and quadrupole couplings", "method": {"name": "r²SCAN+rVV10", "program": "our DFT code", "known_error": "In our tests on 74 crystals, none a known magnet or with a U, 83 quadrupole couplings lay typically 10% from the measured ones, but small ones can be far off, and in four salts with nearly degenerate d orbitals Fe's Mössbauer splittings were mostly 1.6 to 3 times too large."}, "notes": ["The gradients are for atoms at rest. Vzz is the tensor's principal value of largest size. A coupling is the size of eQVzz/h, for the isotope's tabulated quadrupole moment Q (Stone, IAEA, INDC(NDS)-0833, 2021).", "The gradient at Ni is less sure than the known error says. In our repeats of gradients over 0.3 × 10²¹ V/m² that passed our other checks, our DFT code's and VASP's sizes differed by over a quarter at 17 of 48 sites of Ni and 12 of 44 of Ir, against 4% of all others.", "The gradients are those of the magnetic state, whose order, uneven filling of the orbitals or slight distortion can give a site a gradient or an asymmetry that the structure's symmetry forbids. Where it makes a site's atoms differ, the largest is given. An NQR line leaves out the hyperfine field of that order, which would split it.", "The remaining notes are on the crystal's structure and ground state.", "r²SCAN's large moments can open a gap in a chalcogenide or pnictide of Fe, Co or Ni that is really a metal, as FeSe is, though a real gap may also be over twice as wide.", "r²SCAN+rVV10 can choose the wrong magnetic order, or give one to a crystal that really has none."], "caution": "Some of these results are doubtful; see the notes after them.", "structure": {"origin_choice": 2, "cell": {"a": 5.319, "b": 12.81, "c": 22.253}, "sites": [["K", "16g", 0.125, 0.125, 0.3024], ["Ni", "8a", 0.125, 0.125, 0.125], ["V", "8b", 0.125, 0.125, 0.625], ["S", "32h", 0.1181, 0.2754, 0.8213]], "relaxed_in": "r²SCAN+rVV10", "starting_structure": "a calculated one from the Alexandria database"}, "values": {"sites": {"K": {"Vzz_1e21_V_per_m2": 1.11, "asymmetry": 0.84, "isotope": "39K", "quadrupole_coupling_size_MHz": 1.61, "highest_NQR_line_MHz": 0.896}, "Ni": {"Vzz_1e21_V_per_m2": -13.2, "asymmetry": 0.25, "isotope": "61Ni", "quadrupole_coupling_size_MHz": 51.9, "highest_NQR_line_MHz": 26.2}, "V": {"Vzz_1e21_V_per_m2": -3.46, "asymmetry": 0.51, "Vzz_axis": "along a", "isotope": "51V", "quadrupole_coupling_size_MHz": 4.35, "highest_NQR_line_MHz": 0.907}, "S": {"Vzz_1e21_V_per_m2": 4.3, "asymmetry": 0.51, "isotope": "33S", "quadrupole_coupling_size_MHz": 7.21, "highest_NQR_line_MHz": 3.75}}}, "ground_state": {"method": "r²SCAN+rVV10", "program": "our DFT code", "energy_above_hull_meV_per_atom": 0, "magnetic_order": "antiferromagnetic"}, "notes_on_the_results": {"notes": ["By Löwdin's projections, V's d orbitals hold 3.84 electrons, and dxy + dx²−y² − (dxz + dyz)/2 − dz² is −0.08, with z along the axis of Vzz. These counts move charge from anions to cations, so they compare only between sites with like neighbours, and to about 0.03 electron. A positive imbalance makes Vzz more positive, but uneven p orbitals, which aren't counted, often outweigh it.", "Where the asymmetry is near 1, Vzz's sign and axis say little."]}, "run_times": {"this_property": ["Our DFT code, r²SCAN+rVV10 single point with electric field gradients (16 atoms, 160 k-points, spin-polarised): 48 s on 16 vCPUs (AMD EPYC).", "Our DFT code, r²SCAN+rVV10 single point (16 atoms, 160 k-points, spin-polarised): 93 s on 16 vCPUs (Intel Xeon).", "Together these used 38 vCPU-minutes."]}}